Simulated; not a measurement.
{"formula": "Y2MnIr3", "space_group": "R-3m", "property": "Mössbauer parameters", "of": {"nucleus": "193Ir"}, "method": {"name": "r²SCAN", "program": "dft", "known_error": "These runs use the DFT code's usual PAW data, as the ground state did."}, "notes": ["The hyperfine field rests on the calculated magnetic order, leaves out its orbital and dipolar parts, which can be as large, and isn't given as a value. It has hardly been tested at this nucleus, and may be several times off.", "Spin–orbit coupling is left out, which can move the gradients at and beside Ir. In our tests it moved some heavy elements' by next to nothing, and Bi's in Bi₂Se₃ by over half.", "The gradients are those of the magnetic state, whose order, uneven filling of the orbitals or slight distortion can give a site a gradient or an asymmetry that the structure's symmetry forbids.", "Where the asymmetry is near 1, the signs and Vzz's axis say little.", "The remaining notes are on the crystal's structure and ground state.", "r²SCAN can give a metal moments that are too large, or that the real one lacks, and can choose the wrong order."], "caution": "The crystal's structure or ground state is in some doubt; see the notes after the results.", "values": {"sites": {"Ir": {"isomer_shift_mm_per_s": 1.14, "quadrupole_splitting_mm_per_s": -3.83, "Vzz_1e21_V_per_m2": -22.0, "asymmetry": 0.9, "Vzz_axis": "at 47° to its shortest bond (to Mn)", "contact_hyperfine_field_T": null}}}, "structure": {"cell": {"a": 5.481, "c": 12.281}, "sites": [["Y", "6c", 0, 0, 0.3739], ["Mn", "3a", 0, 0, 0], ["Ir", "9d", 0.5, 0, 0.5]], "relaxed_in": "r²SCAN", "starting_structure": "a guess, made by putting other elements into another crystal's structure, and relaxing or resizing it with learned potentials"}, "ground_state": {"method": "r²SCAN", "program": "dft", "energy_above_hull_meV_per_atom": 0, "magnetic_order": "ferromagnetic"}, "notes_on_the_results": {"notes": ["The parameters are for atoms at rest. Velocities are for the γ ray of 73 keV. The splitting has the sign of eQVzz, for the ground level's tabulated quadrupole moment Q of +751 mb (Stone, IAEA, INDC(NDS)-0833, 2021).", "At Ir the calculation gives a contact hyperfine field of −30.9 T, counted as positive along the crystal's net spin moment.", "By Löwdin's projections in the DFT code, Ir's d orbitals hold 8.06 electrons, and dxy + dx²−y² − (dxz + dyz)/2 − dz² is +0.20, with z along the axis of Vzz. These counts move charge from anions to cations, so they compare only between sites with like neighbours, and to about 0.03 electron. A positive imbalance makes Vzz more positive, but uneven p orbitals, which aren't counted, often outweigh it.", "The isomer shift is against Ir metal, from the density at the nucleus by a straight line that is fitted to the measured shifts of 7 sites. So few sites make the known error itself unsure, and five of them are complex ions, which we calculated in salts of our own choice.", "The remaining notes are on the crystal's structure and ground state.", "Learned potentials relaxed some other structures of this formula and put them higher, and DFT didn't calculate them, so one may still be lower."]}, "run_times": {"this_property": ["r²SCAN single point with electric field gradients (6 atoms, 16×16×16 k-mesh, spin-polarised): 28 s on 16 vCPUs (Intel Xeon).", "r²SCAN single point with electric field gradients on a coarser k-mesh as a check (6 atoms, 12×12×12 k-mesh, spin-polarised): 2.1 min on 4 vCPUs (Intel Xeon).", "r²SCAN single point (6 atoms, 1,024 k-points, spin-polarised): 83 s on 4 vCPUs (Intel Xeon).", "Together these used 21 vCPU-minutes."]}}